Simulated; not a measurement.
{"step": "Rh(Cp)* + O* → Rh* + cyclo[CH(O)CHCHCHCH]*", "abbreviations": {"Cp": "cyclopentadienyl, C5H5"}, "face": "Rh(111)", "about": "Part of a network of reactions for the thermal atomic layer deposition of Rh on itself. The slab was cut from the crystal at rev-vdW-DF2's lattice (a = 3.811 Å), and is 6.6 Å thick, with its lowest 50% of atoms held. In rev-vdW-DF2's tests of this slab with Cl, CO and an adatom, a finer k-mesh than the energies' moved an energy of adsorption by up to 0.01 eV (0.6%), a wider cell (where the site was the same) by 0.04 eV (2.1%), and more held layers by 0.06 eV (3.0%), where the percentages are of those energies' mean size. The clean slab has no moment in rev-vdW-DF2, but r²SCAN+rVV10 has a magnetic state that is 3 meV an atom lower, which isn't used.", "method": "Plane-wave PAW DFT in our DFT code. rev-vdW-DF2 made the structures and vibrations, from starts that learned potentials proposed, and r²SCAN+rVV10, optB88-vdW and RPBE are single points on those structures. optB88-vdW is close kin to rev-vdW-DF2, so their agreement shows little, and RPBE has no dispersion, so it binds large fragments too weakly. A star marks what is adsorbed. Each fragment is alone in its cell on a clean face, where a film that grows is crowded and rough. Energies are electronic, with no zero-point energy unless they say so. The slab is Rh64, with its lowest 32 atoms held, in a cell of 1.01 nm² by 25 Å, with a dipole correction. Its k-mesh is 2×2 shifted for structures and 3×3 shifted for energies, which are extrapolated from a Gaussian smearing of 0.2 eV. Each energy had a search for lower electronic states. rev-vdW-DF2's also tested for a magnet, and the other methods have spin only where it found one. Wavenumbers are with the slab held still, so by the reduced mass the stretch of a bond to one of its atoms is too low, by up to about half where that atom is much the lighter. Reactants and products are each at their lowest found, and apart, from runs that aren't among those timed here. Atoms count as bonded within 1.22 times the sum of their covalent radii plus 0.1 Å, and hollows of different stacking aren't told apart.", "search": "The learned potential PET-MAD began 64 scans, and refined the lowest, which it also tried at 24 other places. Another learned potential climbed from 32 copies of the lowest tops. DFT tried 3 of the lowest paths, and a lower one may exist. Moves between sites and conformers are taken to be faster than the step. One calculator jumped between all these structures, which is the likely cause of any warning on its trajectory's energy.", "known_errors": ["Against 15 barriers of small molecules on Ru, Rh, Ir and NiAl, derived from measurements (three are those of functionals that match molecular beams, one of them RPBE), the mean absolute error was 0.41 eV (46% of the mean size) in rev-vdW-DF2, 0.50 (55%) in r²SCAN+rVV10, 0.35 (39%) in optB88-vdW and 0.16 (18%) in RPBE. On average rev-vdW-DF2 put the 7 from the gas 0.56 eV (77%) too low, the 5 splittings on the surface 0.29 eV (31%) too low and the 3 recombinations 0.28 eV (22%) too high. In rev-vdW-DF2, 29 differences between them of over 0.2 eV (0.87 on average) were 58% off, and 86% had the right sign. So rev-vdW-DF2 missed our pass mark (0.2 eV and 25%, with differences under 50% off and 85% right in sign). RPBE met it. Trends between faces are barely tested. No measured case had a halogen, a precursor or a large ligand, or was on Mo or a silicide.", "In all 26 whole reactions that were checked against tabulated enthalpies (of metal halides, carbonyls and RuO₄), all four methods put the way from the gaseous precursor to the film too far uphill, by a mean 1.6 to 1.9 eV a molecule (47% to 57% of the mean size). Their spread doesn't show this error, and how it's shared among the steps is unknown.", "A random 162 steps were searched again on PET-MAD alone, about three times as hard and from another seed. In rev-vdW-DF2 its top was over 0.1 eV lower (about 14% of a typical barrier) in 24, and that much higher in 11. Only 10 of the lower ones were converged saddles that lead to the products, and those were at most 0.5 eV lower.", "As a test of the program alone, VASP made r²SCAN+rVV10 single points on the same structures for 1099 steps of smaller fragments without spin. Its barriers differed from our DFT code's by a mean 0.004 eV (0.6% of their mean size), and by at most 0.03."], "outcome": "The top is a saddle that was converged on DFT's forces, with a negative curvature along its mode. DFT relaxations from its two sides gave the structures before and after it. Those could stop at 0.05 eV/Å, so either may be a shelf and no true minimum. It's the highest point of a path of several stages, not all of which DFT followed.", "top_above_the_reactants_eV": {"rev-vdW-DF2": 2.18, "r²SCAN+rVV10": 2.29, "optB88-vdW": 2.24, "RPBE": 2.73, "range": "0.55 eV, 23% of their mean size (0.11 eV without RPBE)"}, "reaction_energy_eV": {"rev-vdW-DF2": 1.06, "r²SCAN+rVV10": 1.12, "optB88-vdW": 1.11, "RPBE": 1.64, "range": "0.58 eV, 47% of their mean size (0.06 eV without RPBE)", "signs": "agree"}, "rates": {"about": "By transition-state theory, at kT/h over the highest in free energy of the top and the two sides, with no tunnelling, diffusion or count of equivalent paths. Where two fragments meet, a constant is per site, and is to be multiplied by both coverages. The adsorbate's atoms vibrate harmonically on a rigid slab, with imaginary modes and those under 50 cm⁻¹ raised to that, which understates the entropy of what is loosely bound.", "°C": [200, 300, 400], "forward": {"rev-vdW-DF2_zero_point_change_to_the_top_eV": -0.1, "rev-vdW-DF2_prefactor_over_the_top_at_300_°C_per_s": "5.9e+11", "log10_rate_constant_per_s": {"rev-vdW-DF2": [-10.4, -6.5, -3.8], "r²SCAN+rVV10": [-11.6, -7.5, -4.6], "optB88-vdW": [-11.0, -7.0, -4.2], "RPBE": [-16.3, -11.4, -7.9], "range": [5.9, 4.9, 4.1], "range_without_RPBE": [1.2, 1.0, 0.8]}}, "backward": {"rev-vdW-DF2_zero_point_change_to_the_top_eV": -0.08, "rev-vdW-DF2_prefactor_over_the_top_at_300_°C_per_s": "1.3e+13", "log10_rate_constant_per_s": {"rev-vdW-DF2": [2.0, 4.0, 5.4], "r²SCAN+rVV10": [1.4, 3.5, 5.0], "optB88-vdW": [1.9, 3.9, 5.3], "RPBE": [2.3, 4.2, 5.6], "range": [0.9, 0.7, 0.6], "range_without_RPBE": [0.6, 0.5, 0.4]}}}, "in_rev-vdW-DF2": {"apart": {"Rh(Cp)*": "Rh to 3 Rh", "O*": "O to 3 Rh", "Rh*": "Rh to 3 Rh", "cyclo[CH(O)CHCHCHCH]*": "O to 1 Rh; C to 1 Rh (×4)"}, "along_the_path": {"before": {"eV_against_the_top_on_the_structures_mesh": -1.25, "parting_Rh1–C2_Å": 2.06, "forming_C10–O12_Å": 3.33, "bonded": "Rh to 3 Rh; C to 1 Rh (×2); C to 2 Rh; H to 1 Rh; O to 2 Rh"}, "top": {"eV_against_the_top_on_the_structures_mesh": 0.0, "parting_Rh1–C2_Å": 2.2, "forming_C10–O12_Å": 2.03, "bonded": "Rh to 3 Rh; C to 1 Rh (×2); O to 1 Rh"}, "after": {"eV_against_the_top_on_the_structures_mesh": -0.73, "parting_Rh1–C2_Å": 2.14, "forming_C10–O12_Å": 1.46, "bonded": "Rh to 3 Rh; C to 2 Rh; H to 1 Rh; C to 1 Rh; O to 1 Rh"}}, "at_the_top": {"bonds_to_the_slab_Å": {"Rh1–Rh(s)": [2.46, 2.62, 2.64], "C6–Rh(s)": [2.2], "C8–Rh(s)": [2.15], "O12–Rh(s)": [1.95]}, "own_bonds_Å": {"Rh1–C2": 2.2, "Rh1–C4": 2.15, "C2–C4": 1.44, "C4–C6": 1.48, "C6–C8": 1.5, "C2–C10": 1.45, "C8–C10": 1.46, "Rh1–O12": 1.98}, "bader_charge_e": -0.34, "bader_charges_e": {"Rh1": 0.39, "C2": -0.09, "C4": -0.07, "C6": -0.13, "C8": -0.1, "C10": 0.09, "O12": -0.71}, "work_function_eV": {"clean": 5.43, "with_it": 4.44}, "d_band_centre_of_the_bonded_atoms_when_clean_eV": -1.77, "largest_move_of_a_slab_atom_Å": 0.19, "wavenumbers_cm-1": "370i 62 90 121 140 144 193 253 327 359 411 463 517 553 720 741 747 773 842 866 904 920 960 994 1013 1028 1184 1214 1261 1307 1346 2729 2944 3082 3104 3118", "structure_Å": "Rh1 0.00 0.00 2.05; C2 -0.34 1.39 3.73; H3 -0.08 0.95 4.69; C4 -1.54 1.17 2.98; H5 -2.38 0.55 3.30; C6 -1.72 2.29 2.01; H7 -2.71 2.79 2.06; C8 -0.51 3.16 2.15; H9 -0.67 4.23 2.37; C10 0.37 2.49 3.11; H11 1.23 2.99 3.56; O12 1.54 1.24 2.03; Rh(s) -1.44 1.11 0.17; Rh(s) -0.04 -1.35 -0.01; Rh(s) 1.40 1.08 0.09; Rh(s) 0.00 3.43 0.09"}}, "run_times": ["a search for a fragment's poses with the learned potential PET-MAD (75 atoms): 527 s on 16 vCPUs (AMD EPYC).", "a search for a step's saddles with the learned potential PET-MAD (76 atoms): 4,027 s on 16 vCPUs (AMD EPYC).", "rev-vdW-DF2 search for a saddle and its ends in our DFT code, with the learned potential PET-MAD choosing the steps (76 atoms): 2,293 s on 16 vCPUs (AMD EPYC).", "rev-vdW-DF2 relaxation of a slab in our DFT code (64 atoms): 27 s on 16 vCPUs (AMD EPYC).", "rev-vdW-DF2 single point on a slab in our DFT code, with a search for lower electronic states, 3 runs (64 to 76 atoms): 18 to 386 s each on 16 vCPUs (AMD EPYC).", "r²SCAN+rVV10 single point on a slab in our DFT code, with a search for lower electronic states, 2 runs (64 to 76 atoms): 101 to 199 s each on 16 vCPUs (AMD EPYC).", "optB88-vdW single point on a slab in our DFT code, with a search for lower electronic states, 2 runs (64 to 76 atoms): 40 to 66 s each on 16 vCPUs (AMD EPYC).", "RPBE single point on a slab in our DFT code, with a search for lower electronic states, 2 runs (64 to 76 atoms): 29 to 72 s each on 16 vCPUs (AMD EPYC).", "searches for saddles and their ends with a learned potential, and not DFT (76 atoms): 16 s on one shared H100.", "rev-vdW-DF2 force constants of an adsorbate by finite differences in our DFT code, 2 runs (76 atoms): 647 to 679 s each on 16 vCPUs (AMD EPYC)."]}